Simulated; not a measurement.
{"formula": "Mn7Pd9", "space_group": "I4/mmm", "property": "dilute substitutional solute", "of": {"solute": "Rh"}, "method": {"name": "r²SCAN supercell, relaxed in a fixed cell and corrected for its strain", "program": "dft", "known_error": "In pure non-magnetic metals, plain r²SCAN missed 22 measured heats of solution by 0.13 eV on average and up to 0.5, 32 changes of volume by 0.6 Å³ and up to 3.8, with transition metals' the worst, and 18 bindings with a vacancy by 0.07 eV and up to 0.2, and all three heats at saturation were 0.3 to 0.7 eV too high; no compound was checked; no magnet was checked in this functional."}, "notes": ["An element's sites are numbered in the order in which the structure lists them.", "The remaining notes are on the crystal's structure and ground state.", "r²SCAN can give a metal moments that are too large, or that the real one lacks, and can choose the wrong order.", "r²SCAN's large moments on Mn made several metals' volumes over 5% too large in our tests."], "values": {"replaces": "Pd", "site": ["Pd", "16n", 0, 0.2518, 0.2399], "heat_of_solution_from_its_element_eV": 0.11, "chemical_potential_of_the_replaced_atom_for_that_heat_from_its_element_eV": -0.35, "heat_of_solution_at_saturation_eV": 0.22, "change_of_volume_Å3_per_solute_atom": -1.2}, "structure": {"cell": {"a": 8.037, "c": 7.321}, "sites": [["Mn", "2a", 0, 0, 0], ["Mn", "4c", 0, 0.5, 0], ["Mn", "8h", 0.2589, 0.2589, 0], ["Pd", "2b", 0, 0, 0.5], ["Pd", "16n", 0, 0.2518, 0.2399]], "relaxed_in": "r²SCAN", "starting_structure": "a calculated one from the Materials Cloud three-dimensional crystals database, as copied in the data set Massive Atomic Diversity"}, "ground_state": {"method": "r²SCAN", "program": "dft", "energy_above_hull_meV_per_atom": 0, "magnetic_order": "ferrimagnetic"}, "notes_on_the_results": {"notes": ["One atom of Rh took the place of one of Pd or Mn in a ferrimagnetic supercell of 64 atoms that repeats every 10.9 Å, and the atoms were relaxed in the fixed cell. Each of five unlike sites was calculated.", "Its heat of solution on Pd2 is 0.11 eV, counted from fcc Rh (space group Fm-3m). That is for the growth of the host that favours the solute most, with a chemical potential, counted from the element at 0 K, of −0.35 eV for Pd, in equilibrium with solid MnPd from the Materials Project. The heat would be 0.37 eV on Pd1, 0.48 eV on Mn2, 0.84 eV on Mn3 and 0.93 eV on Mn1, in the growth that favours each. So those differences needn't be site preferences. The Rh prefers the site of Pd2 to that of Mn2 by 0.51 eV where the host is grown poorest in Pd, and the site of Pd2 to that of Mn2 by 0.26 eV where it is poorest in Mn. At saturation the heat on Pd2 is 0.22 eV, with chemical potentials, counted from the elements at 0 K, of −0.03 eV for Rh and −0.27 eV for Pd, in equilibrium with solid MnRh₇ (structure by analogy) and solid Mn₄RhPd₃ from our own calculations. That heat depends on how stable solid MnRh₇ and solid Mn₄RhPd₃ really are, for which only a predicted structure was used. The higher the heat at saturation, the less dissolves.", "With the Rh on Pd2, relaxing moves the nearest atoms: 7 Mn by 0.03 Å inwards; 5 Pd by under 0.01 Å. The Rh stays on the site, and as nearest neighbours has 7 Mn at 2.62 to 2.72 Å and 5 Pd at 2.78 to 2.87 Å. By the cell's stress and the host's bulk modulus, each atom of Rh would shrink the crystal by 1.2 Å³, or 8% of a mean atom's volume. The Rh has next to no moment. It changes the crystal's net moment by −0.27 μB.", "On Pd1 the Rh would change the volume by −1.3 Å³, has a moment of 0.16 μB against the host's, and has 4 Mn at 2.71 Å and 8 Pd at 2.77 Å. On Mn2 it would change the volume by −0.1 Å³, has a moment of 0.42 μB against the host's, and has 8 Pd at 2.70 to 2.79 Å and 4 Mn at 2.74 Å. On Mn3 it would change the volume by +0.5 Å³, has a moment of 0.55 μB along the host's, and has 9 Pd at 2.75 Å and 3 Mn at 2.75 to 2.80 Å. On Mn1 it would change the volume by −0.3 Å³, has a moment of 0.55 μB against the host's, and has 8 Pd at 2.72 Å and 4 Mn at 2.85 Å.", "No site between the atoms was calculated. Each cell was relaxed again after the Rh had been pushed 0.3 Å off its place, so that no symmetry could hold it. That gained no more than 0.02 eV. A lower form may still have been missed. Zero-point motion and the entropy of vibrations are left out."]}, "run_times": {"this_property": ["Choice of a supercell: 1 s on 16 vCPUs (AMD EPYC).", "r²SCAN single point (16 atoms, 576 k-points, spin-polarised): 16 s on 16 vCPUs (AMD EPYC).", "r²SCAN single point, 17 runs (spin-polarised): from 26 s (16 atoms, 576 k-points) to 5.8 min (64 atoms, 144 k-points) on 16 vCPUs (AMD EPYC), summing to 27 min.", "r²SCAN relaxation in a fixed cell, 15 runs (64 atoms, 16 k-points, spin-polarised): from 35 s (3 steps) to 3.5 min (5 steps) on 16 vCPUs (AMD EPYC), summing to 28 min.", "Together these used 15 vCPU-hours.", "Its runs, timed or not, include those on the perfect crystal, but not any shared ones behind its elements' energies and its competing phases."]}}